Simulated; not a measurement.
{"formula": "Sc3Ru2Si3", "space_group": "Cmcm", "property": "Mössbauer parameters", "of": {"nucleus": "99Ru"}, "method": {"name": "r²SCAN", "program": "dft", "known_error": "In our tests its isomer shifts missed 11 measured ones by 0.06 mm/s on average, of a range of 1.9."}, "notes": ["The parameters are for atoms at rest. Velocities are for the γ ray of 89.4 keV. The coupling is eQVzz, for the excited level's tabulated quadrupole moment Q of +231 mb (Stone, IAEA, INDC(NDS)-0833, 2021).", "The isomer shift is against Ru metal, from the density at the nucleus by a straight line that is fitted to the measured shifts of 11 sites. Four of those are complex ions, which we calculated in salts of our own choice. We haven't compared this nucleus's calculated couplings with measured ones."], "structure": {"cell": {"a": 4.049, "b": 10.153, "c": 13.088}, "sites": [["Sc", "4c", 0, 0.1461, 0.25], ["Sc", "8f", 0, 0.4232, 0.1145], ["Ru", "8f", 0, 0.2871, 0.5826], ["Si", "4c", 0, 0.834, 0.25], ["Si", "8f", 0, 0.1119, 0.04]], "relaxed_in": "r²SCAN", "starting_structure": "a guess, made by putting other elements into another crystal's structure, and relaxing or resizing it with learned potentials"}, "values": {"sites": {"Ru": {"isomer_shift_mm_per_s": -0.19, "quadrupole_coupling_mm_per_s": -0.37, "Vzz_1e21_V_per_m2": -4.77, "asymmetry": 0.52, "Vzz_axis": "towards a neighbouring Si"}}}, "ground_state": {"method": "r²SCAN", "program": "dft", "energy_above_hull_meV_per_atom": 3, "magnetic_order": "none"}, "notes_on_the_results": {"notes": ["By Löwdin's projections, Ru's d orbitals hold 7.56 electrons, and dxy + dx²−y² − (dxz + dyz)/2 − dz² is −0.08, with z along the axis of Vzz. These counts move charge from anions to cations, so they compare only between sites with like neighbours, and to about 0.03 electron. A positive imbalance makes Vzz more positive, but uneven p orbitals, which aren't counted, often outweigh it."]}, "run_times": {"this_property": ["r²SCAN single point with electric field gradients, 2 runs (16 atoms): 12 s (320 k-points) and 20 s (768 k-points) on 16 vCPUs (AMD EPYC).", "r²SCAN single point (16 atoms, 320 k-points): 17 s on 16 vCPUs (AMD EPYC).", "Together these used 13 vCPU-minutes."]}}